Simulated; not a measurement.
{"formula": "Y4Ga2Ge5", "space_group": "P2/m", "property": "Bader charges", "method": {"name": "r²SCAN, with Bader's analysis of the density", "program": "our DFT code", "known_error": "In our tests on over 100 crystals, our DFT code's and VASP's mean charges of an element differed by 0.01 e in the median, and by about 0.3 e at most, in perchlorates, where our DFT code's match a calculation with all the electrons."}, "notes": ["Sites are numbered by element in the order of the structure's list, and are given only where an element's atoms differ by 0.05 e or more.", "A Bader charge is not an oxidation state: in a salt it's usually smaller, and in an alloy it also counts how the atoms share the space.", "Our own script averages the atoms' charges, and gives any maximum of the density on a bond between two like atoms of a non-metal or metalloid to those atoms.", "Electrons between the atoms, as in an electride, count as an atom's unless the density has a maximum there."], "structure": {"cell": {"a": 6.913, "b": 4.177, "c": 8.085, "beta": 90.3}, "sites": [["Y", "2m", 0.2505, 0, 0.3793], ["Y", "2m", 0.2629, 0, 0.8706], ["Ga", "2n", 0.4108, 0.5, 0.6278], ["Ge", "1b", 0, 0.5, 0], ["Ge", "2n", 0.0544, 0.5, 0.6555], ["Ge", "2n", 0.3833, 0.5, 0.1207]], "relaxed_in": "r²SCAN", "starting_structure": "a calculated one from the Alexandria database"}, "values": {"mean_charges_e": {"Y": 1.62, "Ga": -0.77, "Ge": -0.99}, "charges_of_unlike_sites_e": {"Ge1": -0.75, "Ge2": -1.03, "Ge3": -1.07}, "mean_basin_volumes_Å3": {"Y": 16.4, "Ga": 21.4, "Ge": 25.0}}, "ground_state": {"method": "r²SCAN", "program": "our DFT code", "energy_above_hull_meV_per_atom": 0, "magnetic_order": "none"}, "run_times": {"this_property": ["Our DFT code, r²SCAN single point with Bader charges (11 atoms, 360 k-points): 14 s on 16 vCPUs (AMD EPYC)."]}}